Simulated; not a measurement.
{"formula": "CuSbTeO6", "space_group": "P-31c", "property": "band gap", "method": {"name": "HSE06, without phonons or spin–orbit coupling", "program": "dft", "known_error": "In our tests on 80 compounds of Cu or Ag, HSE06 missed the measured gap by 0.35 eV on average, and was usually too narrow."}, "notes": ["HSE06 with spin–orbit coupling isn't set up here for magnets.", "Spin–orbit coupling, which is left out, may change this gap.", "The remaining notes are on the crystal's structure and ground state.", "r²SCAN binds monovalent Cu in oxides too weakly against divalent Cu and the metal, by about 0.1 eV for each Cu atom in our test against measurement. So it makes Cu₂O unstable against CuO and Cu, though the real one is stable.", "Without a U, r²SCAN can turn an insulating oxide or halide with moments into a metal.", "r²SCAN can give a metal moments that are too large, or that the real one lacks, and can choose the wrong order."], "caution": "Some of these results are doubtful; see the notes after them.", "structure": {"cell": {"a": 5.221, "c": 9.278}, "sites": [["Cu", "2b", 0, 0, 0], ["Sb", "2c", "1/3", "2/3", 0.25], ["Te", "2d", "2/3", "1/3", 0.25], ["O", "12i", 0.0069, 0.3632, 0.6347]], "relaxed_in": "r²SCAN", "starting_structure": "a calculated one from the Alexandria database"}, "values": {"band_gap_eV": 0.13, "gap_type": "direct", "valence_top_at": "Γ", "conduction_bottom_at": "Γ", "least_direct_gap_eV": 0.13, "band_gap_with_spin_orbit_eV": null}, "ground_state": {"method": "r²SCAN", "program": "dft", "energy_above_hull_meV_per_atom": 121, "band_gap_eV": 0.0, "band_gap_with_spin_orbit_eV": 0.0, "magnetic_order": "ferromagnetic", "kind_of_order_is_decided_in_this_method": false}, "notes_on_the_results": {"notes": ["HSE06 loses the moments that r²SCAN has, so its result is for a state without any.", "The remaining notes are on the crystal's structure and ground state.", "The magnetic order is undecided, since the lowest states are too close to rank with confidence."]}, "run_times": {"this_property": ["HSE06 single point with band energies, 3 runs (18 atoms, 75 k-points, spin-polarised): from 58 s (bands at 3 k-points) to 81 s (bands at 10 k-points) on 16 vCPUs (AMD EPYC), summing to 3.5 min.", "PBEsol+U single point (18 atoms, 18 k-points, spin-polarised): 11 s on 4 vCPUs (AMD EPYC).", "HSE06 single point (18 atoms, 75 k-points, spin-polarised): 37 s on 16 vCPUs (AMD EPYC).", "Together these used 66 vCPU-minutes."]}}